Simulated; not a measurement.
{"formula": "Cs2MnVS4", "space_group": "Fddd", "property": "orbital make-up of the electronic states", "method": {"name": "r²SCAN+rVV10, with Löwdin's projections of the states", "program": "our DFT code", "known_error": "In our tests on 61 crystals, our DFT code and VASP agreed within 0.05 eV on a centre and 1 point on a share nine times in ten, but another choice of orbitals often changes a share by 10 to 60% of itself, and typically moves a centre by 0.1 eV, or by 0.3 for an early metal's d and 0.7 for a metal's p."}, "notes": ["Our DFT code projects the states on free atoms' orbitals, made orthogonal by Löwdin's method, and our own script averages over energy, so counts and shares are approximate.", "A shell's centre is the mean energy of the middle 80% of its filled states, over all its element's atoms, and its marks are the means around their 10% and 90% points. Its count includes its share of the bonds, so a formally empty shell has one too.", "Energies are from the valence-band top, and states are counted down to −12 eV, or −17 for Cs 5p, V 3d and S 3p. A shell may have gaps between its marks, so its centre is a mean and needn't be a level. Weight in a distant band can pull a mark far out, and the centre too.", "The shares of the highest filled and the lowest empty state are means over any states that are degenerate with them. Those within 0.3 eV can differ, since a flatter band nearby can outweigh that state.", "The rest of the states lies in shells that aren't named, such as most elements' outer s, or in no orbital, as between the atoms. Most metals' empty p shells aren't projected on, so their neighbours' counts and shares take in part of that weight.", "The empty d shell of Cs isn't projected on, so the other atoms' shares take in part of that weight.", "These states are calculated without spin–orbit coupling, which would split Cs 5p.", "The remaining notes are on the crystal's structure and ground state.", "Without a U, the gap in r²SCAN+rVV10 of a compound with moments on an open d shell can be several times too narrow.", "r²SCAN+rVV10 can choose the wrong magnetic order, or give one to a crystal that really has none."], "caution": "The crystal's structure or ground state is in some doubt; see the notes after the results.", "values": {"filled_shells": {"Cs 5p": {"electrons_per_atom": 6.0, "centre_eV": -8.69, "lower_mark_eV": -8.9, "upper_mark_eV": -8.5}, "Mn 3d": {"electrons_per_atom": 5.4, "centre_eV": -2.89, "lower_mark_eV": -4.3, "upper_mark_eV": -0.9}, "V 3d": {"electrons_per_atom": 3.8, "centre_eV": -2.87, "lower_mark_eV": null, "upper_mark_eV": -0.3}, "S 3p": {"electrons_per_atom": 4.9, "centre_eV": -3.08, "lower_mark_eV": -4.3, "upper_mark_eV": -1.4}}, "shares_within_0.3_eV_of_the_valence_band_top_percent": {"V 3d": 59, "S 3p": 22, "Mn 3d": 15, "the rest": 4}, "shares_within_0.3_eV_of_the_conduction_band_bottom_percent": {"V 3d": 55, "Mn 3d": 20, "S 3p": 16, "the rest": 10}, "shares_of_the_highest_filled_state_percent": {"V 3d": 60, "S 3p": 23, "Mn 3d": 15, "the rest": 2}, "shares_of_the_lowest_empty_state_percent": {"V 3d": 70, "S 3p": 14, "Mn 3d": 8, "the rest": 8}, "other_spins_edge_below_the_valence_band_top_eV": 0.54, "other_spins_edge_above_the_conduction_band_bottom_eV": 0.67, "top_and_bottom_have_opposite_spins": false}, "structure": {"origin_choice": 2, "cell": {"a": 5.639, "b": 13.944, "c": 24.38}, "sites": [["Cs", "16g", -0.375, 0.125, 0.3022], ["Mn", "8a", 0.125, 0.125, 0.125], ["V", "8b", 0.125, 0.125, 0.625], ["S", "32h", 0.1026, 0.2829, 0.9265]], "relaxed_in": "r²SCAN+rVV10", "starting_structure": "a calculated one from the Alexandria database"}, "ground_state": {"method": "r²SCAN+rVV10", "program": "our DFT code", "energy_above_hull_meV_per_atom": 16, "magnetic_order": "ferrimagnetic", "kind_of_order_is_decided_in_this_method": false}, "notes_on_the_results": {"notes": ["Part of V 3d lies far down, among the s bands, which pull its lower mark down to −6.1 eV, so that isn't given as a value.", "The highest energy at which Cs 5p holds most of the states is −8.49 eV, and the next band begins 3.45 eV above that.", "The remaining notes are on the crystal's structure and ground state.", "The crystal's relaxation moved far from the starting structure.", "The magnetic order is undecided, since the lowest states are too close to rank with confidence."]}, "run_times": {"this_property": ["Our DFT code, r²SCAN+rVV10 single point with density of states (32 atoms, 36 k-points, 240-point k-mesh for the density of states, spin-polarised): 13 min on 16 vCPUs (Intel Xeon)."]}}